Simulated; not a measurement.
{"formula": "Rb2Al2Sb2O7", "space_group": "P-3m1", "property": "spin–orbit splittings at the band edges", "method": {"name": "r²SCAN with spin–orbit coupling", "program": "dft", "known_error": "In our tests on 11 semiconductors with no atom heavier than tellurium, r²SCAN's split-off energies were typically 5% under the measured ones (in Carrier and Wei, arXiv:cond-mat/0403409), while its gaps are usually too narrow, and its spin splittings have had only one test against measurement (Sakano et al., arXiv:1205.3005)."}, "notes": ["The bands, and so the gap, were made self-consistent with spin–orbit coupling, with no atom moved.", "The crystal has an inversion, which with time reversal keeps every level twofold, so no band's spins are split.", "Coordinates of k are in the reciprocal axes of the conventional cell.", "The remaining notes are on the crystal's structure and ground state.", "The gap in r²SCAN is typically 20 to 30% too narrow, by our tests."], "values": {"r²SCAN_gap_without_the_coupling_eV": 3.96, "r²SCAN_gap_with_the_coupling_eV": 3.96, "valence_top_at": "near k = (0.17, 0.08, 0)", "conduction_bottom_at": "K", "valence_spin_splitting_meV": 0, "valence_spin_splitting_coefficient_α_eV_Å": 0, "conduction_spin_splitting_meV": 0, "conduction_spin_splitting_coefficient_α_eV_Å": 0}, "structure": {"cell": {"a": 5.686, "c": 8.399}, "sites": [["Rb", "2d", "1/3", "2/3", 0.4071], ["Al", "2c", 0, 0, 0.2037], ["Sb", "2d", "1/3", "2/3", 0.848], ["O", "1a", 0, 0, 0], ["O", "6i", 0.1679, 0.8321, 0.7202]], "relaxed_in": "r²SCAN", "starting_structure": "a calculated one from the Materials Project"}, "ground_state": {"method": "r²SCAN", "program": "dft", "energy_above_hull_meV_per_atom": 0, "magnetic_order": "none"}, "notes_on_the_results": {"notes": ["Without the coupling, neither edge is a threefold level that lies clear of the other bands, so no split-off energy is given."]}, "run_times": {"this_property": ["r²SCAN+SOC single point with band energies (13 atoms, 48 k-points, with a search for the band edges over many further k-points): 8 s on 16 vCPUs (AMD EPYC)."]}}